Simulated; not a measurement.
{"material": "amorphous Al₄₁Si₂₆Mg₁₉Sr₁₄ oxide", "nominal_atomic_percent": {"Al": 16.63, "Mg": 7.71, "O": 59.43, "Si": 10.55, "Sr": 5.68}, "how_its_cells_were_made": "The learned potential PET-MAD-S 1.6 cooled 6 melts of about 98 atoms (starting temperature 3700 to 4100 K) at 81 to 89 K/ps, with its pressure corrected to DFT's, to 45% of their starting temperature, and then to 300 K in a few ps. VASP, in r²SCAN+rVV10 without spin, then relaxed each glass's atoms and volume at 0 K. Springs kept the hot anions from pairing. So fast a quench leaves more disorder than a real glass has, and the composition may really crystallise or unmix.", "cell": "Number 6 of 6. One cell's values scatter about the glass's.", "atoms_in_the_cell": {"Al": 16, "Mg": 8, "O": 58, "Si": 10, "Sr": 6}, "structure": {"method": "A learned potential's quench, last relaxed in r²SCAN+rVV10 by our DFT code.", "cubic_cell_side_angstrom": 10.908, "positions_angstrom": {"Al": [[2.19, 3.2, 6.96], [4.49, 10.6, 4.65], [9.6, 7.08, 2.29], [6.85, 8.15, 0.79], [5.11, 3.83, 5.91], [4.95, 8.33, 8.99], [1.57, 0.49, 3.79], [6.46, 6.43, 6.36], [8.73, 10.77, 5.91], [4.54, 2.0, 8.34], [2.11, 2.99, 1.71], [3.52, 0.43, 0.05], [5.89, 8.04, 3.85], [0.57, 0.39, 0.27], [4.08, 8.72, 2.08], [6.74, 1.72, 3.93]], "Mg": [[6.06, 0.35, 1.65], [7.78, 2.81, 0.56], [9.83, 7.61, 10.41], [10.81, 9.85, 8.66], [1.69, 1.64, 9.04], [7.71, 8.35, 8.21], [1.54, 6.22, 2.43], [2.3, 4.54, 10.18]], "O": [[8.08, 7.25, 6.27], [1.05, 4.02, 0.71], [8.0, 1.11, 10.34], [2.45, 4.45, 3.0], [2.44, 6.38, 10.11], [2.05, 1.47, 0.44], [5.63, 7.76, 2.1], [5.83, 7.39, 7.7], [5.86, 7.66, 10.36], [1.38, 1.65, 7.03], [8.53, 6.66, 9.03], [3.97, 2.83, 6.86], [7.36, 1.8, 2.28], [3.53, 3.74, 0.8], [5.0, 10.17, 6.27], [3.52, 0.85, 9.21], [5.78, 9.84, 8.83], [7.34, 8.88, 4.17], [5.56, 0.47, 3.59], [0.16, 0.66, 9.53], [8.06, 4.07, 9.75], [1.21, 9.95, 2.88], [2.55, 7.89, 1.89], [6.2, 4.78, 6.9], [4.28, 10.09, 1.08], [8.08, 1.14, 4.93], [1.75, 6.43, 4.42], [2.07, 3.5, 8.65], [4.92, 3.28, 9.49], [5.95, 3.15, 4.53], [3.92, 4.87, 5.1], [9.87, 0.02, 0.97], [5.92, 6.56, 4.69], [8.35, 7.28, 1.1], [1.02, 9.96, 7.01], [1.33, 1.93, 2.85], [7.34, 9.88, 0.86], [9.86, 0.55, 7.08], [0.19, 0.64, 4.87], [10.9, 8.01, 1.49], [0.5, 8.09, 9.31], [1.48, 4.1, 5.64], [9.54, 9.29, 5.44], [9.34, 7.11, 3.99], [9.49, 3.32, 1.27], [8.98, 9.44, 9.75], [4.89, 1.53, 0.58], [4.35, 8.95, 3.88], [6.11, 3.95, 0.8], [7.55, 10.11, 7.05], [9.81, 4.51, 7.89], [2.89, 0.2, 4.81], [1.59, 9.85, 0.32], [3.24, 8.41, 8.71], [1.73, 6.75, 7.45], [6.05, 1.31, 7.7], [10.54, 5.57, 2.18], [10.16, 5.45, 10.5]], "Si": [[6.04, 10.61, 7.44], [0.48, 0.45, 6.45], [2.4, 4.94, 4.59], [10.45, 4.52, 0.93], [8.55, 8.14, 4.95], [1.95, 7.37, 8.94], [4.89, 3.1, 0.2], [9.14, 5.14, 9.19], [1.3, 8.97, 1.63], [8.56, 10.61, 10.88]], "Sr": [[5.21, 4.87, 2.91], [9.69, 1.55, 2.99], [8.49, 2.22, 8.19], [2.7, 8.52, 6.11], [10.74, 6.01, 6.25], [6.1, 5.41, 9.38]]}}, "density": {"method": "The volume that VASP's r²SCAN+rVV10 gave after the learned potential's quench.", "known_error": "It was 4% from the measured density (root mean square) in 45 oxide glasses and dense films.", "g_per_cm3": 3.02}, "thermal_conductivity": {"method": "Calculated by the harmonic theory of Allen and Feldman, in r²SCAN+rVV10 without spin, by our plane-wave PAW DFT code. That relaxed the cell's atoms again at its volume, to 0.003 eV/Å, and found its force constants by perturbation theory, at 500 eV and Γ. They were interpolated to 4×4×4 wavevectors, with the long-ranged forces of the Born charges. A mode's diffusivity sums its couplings to the others by the heat flux, and we gave that sum's delta function a Gaussian's standard deviation of 1.4 meV, which is four spacings of the lower half of the modes. The modes have Bose–Einstein statistics, and the structure is frozen at every temperature. Anharmonicity, the long free paths of sound waves, any electrons' heat and a film's interfaces are left out.", "known_error": "It usually reads low, and it failed its check on films. For about 55 bulk oxide glasses at room temperature, it gave a median 0.8 of the measured value, and 0.65 to 1.1 for eight in ten. About a quarter of those were measured as diffusivities, which we multiplied by our own heat capacities. For 19 oxide and nitride films the median was 0.8 too, but that range was 0.5 to 1.6, and it predicted the changes between one laboratory's films no better than assuming none. In–Zn and In–Ga–Zn oxides read 0.45 to 0.75, and no oxide of Hf or Zr could be checked. Other temperatures are nearly unchecked, and the cold values can be much lower still, as Si₃N₄'s was at 100 K.", "at_300_k_w_per_m_k": 0.92, "along_x_y_and_z_at_300_k_w_per_m_k": [0.927, 0.877, 0.956], "by_temperature_w_per_m_k": {"100 K": 0.452, "150 K": 0.637, "200 K": 0.765, "250 K": 0.855, "300 K": 0.92, "400 K": 1.0, "500 K": 1.05, "600 K": 1.08}}, "dielectric_response": {"method": "Perturbation theory in r²SCAN+rVV10 by our DFT code, on a shifted 2×2×2 mesh, with the ions' part from the harmonic modes at Γ. One soft mode can dominate that part in a cell.", "known_error": "These weren't themselves checked against measurements. In 356 oxide cells both constants were a median 2% above those of a method in VASP, whose static constant erred by about 25% against measured oxides. That one was 1.6 to 1.8 times too high for five of nine films with much La or Zr, and only 0.4 to 0.6 of the four highest measured constants, those of Nb₂O₅, SrTa₂O₆, LaLuO₃ and a bismuth borate.", "electronic_dielectric_constant": 2.59, "static_dielectric_constant": 8.17, "mean_born_charges_e": {"Al": 2.6, "Mg": 1.99, "O": -1.75, "Si": 2.97, "Sr": 2.42}}, "run_times": ["r²SCAN+rVV10 relaxation, perturbation theory with a field and Allen–Feldman sums in our DFT code (98 atoms): 403 s on 16 vCPUs (AMD EPYC)."]}